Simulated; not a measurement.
{"formula": "Sr4Bi6O19", "space_group": "I23", "property": "Pockels effect", "method": {"name": "r²SCAN perturbation theory for χ⁽²⁾, the Raman tensors, the Born charges and the vibrations at Γ, in a clamped cell at 0 K and at low optical frequency", "program": "The DFT code, with our own scripts for combining those by Veithen, Gonze and Ghosez's formula", "known_error": "In our tests on three crystals whose gaps in r²SCAN are under 1.5 eV, CdSe's r was 0.9 times the measured one, GaAs's 1.4 times, and CuCl's had the wrong sign."}, "notes": ["r is in Voigt's notation, with x, y and z along a, b and c. Symmetry gives the entries that aren't listed, and all change sign in the inverted crystal.", "Each largest value is over all polarisations of the light and directions of the field. The field's sense, which isn't given, is the one that makes r positive, and its parts' signs follow that.", "A field E changes the refractive index n by −n³rE/2.", "A direction in square brackets is a lattice vector's.", "The tests that give the known error had no compound of Bi.", "The values leave out spin–orbit coupling."], "values": {"largest_r_pm_per_V": 0.71, "largest_n3r_pm_per_V": 6.65, "largest_n3r_over_the_permittivity_along_the_field_pm_per_V": 0.47, "of_the_largest_r": {"light_polarised": "along [111]", "field": "along [111]", "electrons_part_pm_per_V": -0.07, "ions_part_pm_per_V": 0.78, "clamped_permittivity_along_the_field": 14.0, "vibrations_that_give_most": [{"frequency_cm-1": 126, "part_pm_per_V": -0.28, "kinetic_energy": "65% on Bi, 25% on O and 10% on Sr"}, {"frequency_cm-1": 104, "part_pm_per_V": 0.28, "kinetic_energy": "47% on Sr and 44% on Bi"}, {"frequency_cm-1": 341, "part_pm_per_V": 0.21, "kinetic_energy": "94% on O"}]}, "r_pm_per_V": {"r41": 0.61}, "electrons_parts_pm_per_V": {"r41": -0.06}, "ions_parts_pm_per_V": {"r41": 0.67}, "refractive_index": 2.113}, "structure": {"cell": {"a": 9.717}, "sites": [["Sr", "8c", 0.1433, 0.1433, 0.1433], ["Bi", "12e", 0.1665, 0.5, 0], ["O", "2a", 0, 0, 0], ["O", "12d", 0.3574, 0, 0], ["O", "24f", 0.0087, 0.2845, 0.6783]], "relaxed_in": "r²SCAN", "starting_structure": "a calculated one from the Alexandria database"}, "ground_state": {"method": "r²SCAN", "program": "dft", "energy_above_hull_meV_per_atom": 66, "magnetic_order": "none"}, "notes_on_the_results": {"notes": ["The electrons' response keeps r²SCAN's own gap, which is about 0.7 eV on its k-mesh, though a mesh can miss the band edges. The cell is clamped, as above its acoustic resonances, so the part that a piezoelectric strain adds is left out.", "The product n³r is largest for about the same light and field as r.", "The ratio of n³r to the clamped permittivity along the field is largest for about the same light and field as r.", "The remaining notes are on the crystal's structure and ground state.", "At its size, the gap in r²SCAN is typically 20 to 40% too narrow, by our tests, and can be under half the real one."]}, "run_times": {"this_property": ["r²SCAN DFPT Raman tensors and χ⁽²⁾ with their ground state (29 atoms, 3×3×3 k-mesh, 5×5×5 k-mesh for the density and further k-points of its own for the field's response): 9.7 min on 16 vCPUs (Intel Xeon).", "r²SCAN DFPT Γ-point phonons, permittivity and Born charges with their ground state (29 atoms, 5×5×5 k-mesh, further k-points of its own for the field's response): 4.5 min on 16 vCPUs (AMD EPYC).", "Together these used 3.8 vCPU-hours."]}}